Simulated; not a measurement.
{"formula": "Ba4SnGe", "space_group": "C2/c", "property": "electric field gradients and quadrupole couplings", "method": {"name": "r²SCAN", "program": "dft", "known_error": "In our tests on 74 crystals, none a known magnet or with a U, 83 quadrupole couplings lay typically 10% from the measured ones, but small ones can be far off, and in four salts with nearly degenerate d orbitals Fe's Mössbauer splittings were mostly 1.6 to 3 times too large."}, "notes": ["The gradients are for atoms at rest. Vzz is the tensor's principal value of largest size. A coupling is the size of eQVzz/h, for the isotope's tabulated quadrupole moment Q (Stone, IAEA, INDC(NDS)-0833, 2021). A site's number counts its element's sites in the structure's order.", "Spin–orbit coupling is left out, which can move the gradients at and beside Sn. In our tests it moved some heavy elements' by next to nothing, and Bi's in Bi₂Se₃ by over half.", "The gradients are those of the magnetic state, whose order, uneven filling of the orbitals or slight distortion can give a site a gradient or an asymmetry that the structure's symmetry forbids. Where it makes a site's atoms differ, the largest is given. An NQR line leaves out the hyperfine field of that order, which would split it."], "caution": "Some of these results are doubtful; see the notes after them.", "structure": {"cell": {"a": 10.637, "b": 15.458, "c": 7.624, "beta": 120.4}, "sites": [["Ba", "8f", 0.1187, 0.1709, 0.078], ["Ba", "8f", 0.2056, 0.4397, 0.2877], ["Sn", "4e", 0, 0.6352, 0.25], ["Ge", "4e", 0, 0.0011, 0.25]], "relaxed_in": "r²SCAN", "starting_structure": "a calculated one from the Alexandria database"}, "values": {"sites": {"Ba1": {"Vzz_1e21_V_per_m2": -6.76, "asymmetry": 0.4, "Vzz_axis": "at 69° to its shortest bond (to Ge)", "isotope": "137Ba", "quadrupole_coupling_size_MHz": 38.6, "highest_NQR_line_MHz": 19.8}, "Ba2": {"Vzz_1e21_V_per_m2": -12.1, "asymmetry": 0.78, "Vzz_axis": "towards a neighbouring Sn", "isotope": "137Ba", "quadrupole_coupling_size_MHz": 69.1, "highest_NQR_line_MHz": 37.9}, "Sn": {"Vzz_1e21_V_per_m2": 14.6, "asymmetry": 0.3}, "Ge": {"Vzz_1e21_V_per_m2": 13.6, "asymmetry": 0.11, "isotope": "73Ge", "quadrupole_coupling_size_MHz": 64.7, "highest_NQR_line_MHz": 10.8}}}, "ground_state": {"method": "r²SCAN", "program": "dft", "energy_above_hull_meV_per_atom": 82, "magnetic_order": "ferromagnetic", "kind_of_order_is_decided_in_this_method": false}, "notes_on_the_results": {"notes": ["At Sn and Ge, a coarser mesh of k-points may change the gradient by up to a quarter, or by 0.04 × 10²¹ V/m² where it is small.", "The remaining notes are on the crystal's structure and ground state.", "The magnetic order is undecided, since a rougher run with opposed spins, which are slight within the atomic spheres, ended near or below parallel spins and wasn't followed up. DFT often gives a metal weak moments that the real one lacks, so this one's may not be real."]}, "run_times": {"this_property": ["r²SCAN single point with electric field gradients, 2 runs (12 atoms, spin-polarised): 35 s (160 k-points) and 1.7 min (360 k-points) on 16 vCPUs."]}}